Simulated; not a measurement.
{"formula": "ThOTe", "space_group": "P4/nmm", "property": "relaxed structure and ground state", "method": {"name": "SCAN", "program": "VASP 6.6.1", "in_general": "The crystal is relaxed with density functional theory in VASP, a plane-wave PAW code, using SCAN, a meta-GGA functional, with spin. DFT starts from a learned potential's guess (PET-MAD or PET-OMat) where that lies near the starting structure, and from the starting structure too where the guess goes far. A few collinear magnetic orders are tried wherever a moment survives, and the relaxation keeps the starting symmetry unless such an order lowers it. All this is at 0 K, for perfectly ordered crystals, without zero-point energy, spin–orbit coupling, a Hubbard U or long-range dispersion forces. VASP gives the energies, forces and stresses, and our own optimiser moves the atoms and the cell, with the stress corrected for the finite cutoff.", "caveats": ["Spin–orbit coupling, which is left out, may narrow or close this gap. In our tests on 257 tellurides, pooled over methods from PBE and r²SCAN to hybrids and G₀W₀, it took 0.2 eV off the gap in the median, and up to 0.6."]}, "notes": ["Thorium has no stable isotope, so this crystal is radioactive."], "caution": "Some of these results are doubtful; see the notes after them.", "structure": {"origin_choice": 2, "cell": {"a": 4.13, "c": 7.646}, "sites": [["Th", "2c", 0.25, 0.25, 0.1681], ["O", "2a", 0.75, 0.25, 0], ["Te", "2c", 0.25, 0.25, 0.6363]], "relaxed_in": "SCAN", "starting_structure": "a measured one from the Crystallography Open Database", "before_relaxation": {"space_group": "P4/nmm", "origin_choice": 2, "cell": {"a": 4.128, "c": 7.558}, "sites": [["Th", "2c", 0.25, 0.25, 0.1708], ["O", "2a", 0.75, 0.25, 0], ["Te", "2c", 0.25, 0.25, 0.6348]]}}, "values": {"volume_Å3_per_atom": 21.73, "density_g_per_cm3": 9.57, "formation_energy_eV_per_atom": -2.83, "band_gap_eV": 0.55, "least_direct_gap_eV": 0.55, "magnetic_order": "none"}, "measured": ["Measured at an unlisted temperature: a = 4.128 Å and c = 7.558 Å (Beck and Dausch, Zeitschrift für anorganische und allgemeine Chemie 571, 162, 1989; COD 1539644). The relaxed volume is 1.3% larger. In the measured cell, the relaxed fractional coordinates put every atom within 0.02 Å of its measured place."], "notes_on_the_results": {"notes": ["Relaxed ThOTe: space group P4/nmm, 6 atoms in the primitive cell, 21.73 Å³ per atom, 9.57 g/cm³", "Neighbours: Th has 4 O at 2.43 Å and 5 Te (4 at 3.28 and 1 at 3.58 Å) [1 more Te at 4.07 Å]. O has 4 Th at 2.43 Å. Te has 5 Th (4 at 3.28 and 1 at 3.58 Å). The shortest Th–Th distance is 3.89 Å.", "DFT ends in this structure from the starting structure. From a learned potential's guess it ends in another form, which isn't clearly lower.", "Formation energy: −2.830 eV per atom, from fcc Th (space group Fm-3m), O₂ molecules and trigonal Te (space group P3_121).", "Magnetism: no moments survive from a start with parallel spins.", "Band gap (SCAN): 0.55 eV, direct, at Γ. Spin–orbit coupling, which is left out, may narrow or close this gap. In our tests on 257 tellurides, pooled over methods from PBE and r²SCAN to hybrids and G₀W₀, it took 0.2 eV off the gap in the median, and up to 0.6."]}, "run_times": {"this_calculation": ["VASP, SCAN single point, 5 runs (6 atoms): from 58 s (75 k-points, spin-polarised, light settings) to 67 s (150 k-points) on 4 vCPUs (Intel Xeon), summing to 5.1 min.", "The learned potential PET-OMat, finite-difference Hessian to precondition DFT's relaxation, 5 runs (6 atoms): 7 to 10 s each on 4 vCPUs (Intel Xeon), summing to 41 s.", "VASP, SCAN relaxation, 5 runs (6 atoms): from 1.7 min (75 k-points, 3 steps) to 6.8 min (64 k-points, 10 steps) on 4 vCPUs (Intel Xeon), summing to 16 min.", "VASP, SCAN single point with band energies (6 atoms, 150 k-points, bands at 111 k-points): 4.0 min on 4 vCPUs (Intel Xeon).", "Together these used 1.8 vCPU-hours."]}}